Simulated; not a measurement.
{"material": "Si₀.₆₈₇₅Ge₀.₂₁₈₇₅Sn₀.₀₉₃₇₅/Ge on Si(001)", "family": "junctions of silicon, germanium and tin", "design": {"substrate": "Si", "face": "001", "first": "Si0.6875Ge0.21875Sn0.09375", "second": "Ge"}, "junction": "Si₀.₆₈₇₅Ge₀.₂₁₈₇₅Sn₀.₀₉₃₇₅/Ge on Si(001)", "substrate": "Si", "face": "001", "method": "VASP. Each layer is strained to the substrate's lattice and relaxed in r²SCAN+rVV10. Its band edges are HSE06's, plus the shift that spin–orbit coupling gives the valence edge in r²SCAN. A superlattice of the two, relaxed in r²SCAN, lines them up. An alloy's conduction edge is the centre of its lowest unfolded valley. Its valence edge comes from the centre of its cell's three top levels, split again by the standard three-band formula, with its parents' calculated splitting under this strain and the cell's own strength of spin–orbit coupling.", "check_against_measurements": {"summary": "Against 19 measured junctions on (001), the barrier for holes missed by 0.10 eV on average, which passed narrowly. Most were measured by only one laboratory each, 17 have pure silicon as one side, and only three differ in tin, by up to 10%. The four barriers for electrons all join silicon to alloys with at most 35% germanium, so those in germanium-rich or tin alloys are unchecked, as are junctions of germanium with its tin alloys, the (110) face and the gaps.", "properties": {"barrier for holes": {"bar": "met", "least_change_taken_as_resolved": "0.2 eV"}, "barrier for electrons": {"bar": "missed, with only four measured junctions against the six needed, though those were 0.05 eV off on average", "least_change_taken_as_resolved": "0.2 eV"}}}, "limits": "The atoms are at rest and the interfaces abrupt. Each layer is taken as coherent and uniform, whether or not it could be grown so. This method's gaps are mostly too small, by up to about 0.3 eV in cubic III–V compounds, 0.5 in cubic II–VI ones and 0.9 in ZnO, so it can close a narrow gap that is really open. Against the centre of the top levels in cells of 256 atoms, in r²SCAN without spin–orbit coupling, an alloy's valence edge was mostly within 0.04 eV, but up to 0.12 too low in alloys of very unlike anions, whose highest, partly localised level lay up to 0.18 above it. The small cell also mixes the valleys, so the conduction edge can lie 0.3 eV above the cell's lowest level, and is then uncertain by about 0.1.", "definition": "A barrier is the step in energy that a carrier meets in passing from the first layer into the second, as the mean of the superlattice's two interfaces. For electrons it is the second layer's conduction edge less the first's, and for holes the first layer's valence edge less the second's.", "barriers_eV": {"HSE06": {"electrons": 0.348, "holes": -0.452}, "HSE06 with spin–orbit coupling": {"electrons": 0.348, "holes": -0.481}}, "alignment_as_calculated": "of type II, with electrons in the first layer and holes in the second, whose edges lie 0.11 eV apart (within the method's error of touching)", "first_layer": {"material": "Si0.6875Ge0.21875Sn0.09375", "cell": "one special quasirandom structure of 32 atoms", "unstrained_a_by_Vegards_law_A": 5.583, "mean_strain_in_plane_percent": -2.7, "strain_along_growth_axis_percent": 1.83, "mean_tensile_stress_in_plane_GPa": -4.6, "mean_bond_lengths_A": {"Ge–Ge": 2.436, "Ge–Sn": 2.55, "Si–Ge": 2.378, "Si–Si": 2.344, "Si–Sn": 2.51}, "band_gap_eV": {"HSE06": 0.657, "HSE06 with spin–orbit coupling": 0.589}, "HSE06_valleys_above_conduction_edge_eV": {"Δ": [0.0, 0.0, 0.36], "X": [0.12, 0.13, 0.4], "L": [0.81, 0.73, 0.81, 0.82], "Γ": [1.99]}, "splitting_of_top_two_valence_bands_from_its_parents_under_this_strain_eV": 0.11, "small_cells_own_highest_level_above_the_valence_edge_eV": 0.028, "structure_before_relaxing": {"cell_A": [[7.682, 0.0, 0.0], [0.0, 7.682, 0.0], [0.0, 0.0, 11.458]], "symbols": ["Si", "Si", "Ge", "Si", "Si", "Si", "Si", "Si", "Si", "Si", "Si", "Si", "Sn", "Si", "Si", "Si", "Si", "Ge", "Si", "Ge", "Si", "Ge", "Si", "Si", "Si", "Ge", "Sn", "Si", "Ge", "Ge", "Si", "Sn"], "positions_A": [[0.0, 0.0, 0.716], [1.92, 0.0, 2.148], [1.92, 1.92, 3.58], [0.0, 1.92, 5.013], [0.0, 0.0, 6.445], [1.92, 0.0, 7.877], [1.92, 1.92, 9.309], [0.0, 1.92, 10.741], [0.0, 3.841, 0.716], [1.92, 3.841, 2.148], [1.92, 5.762, 3.58], [0.0, 5.762, 5.013], [0.0, 3.841, 6.445], [1.92, 3.841, 7.877], [1.92, 5.762, 9.309], [0.0, 5.762, 10.741], [3.841, 0.0, 0.716], [5.762, 0.0, 2.148], [5.762, 1.92, 3.58], [3.841, 1.92, 5.013], [3.841, 0.0, 6.445], [5.762, 0.0, 7.877], [5.762, 1.92, 9.309], [3.841, 1.92, 10.741], [3.841, 3.841, 0.716], [5.762, 3.841, 2.148], [5.762, 5.762, 3.58], [3.841, 5.762, 5.013], [3.841, 3.841, 6.445], [5.762, 3.841, 7.877], [5.762, 5.762, 9.309], [3.841, 5.762, 10.741]]}, "structure_after_relaxing": {"cell_A": [[7.682, 0.0, 0.0], [0.0, 7.682, 0.0], [0.0, 0.0, 11.371]], "symbols": ["Si", "Si", "Ge", "Si", "Si", "Si", "Si", "Si", "Si", "Si", "Si", "Si", "Sn", "Si", "Si", "Si", "Si", "Ge", "Si", "Ge", "Si", "Ge", "Si", "Si", "Si", "Ge", "Sn", "Si", "Ge", "Ge", "Si", "Sn"], "positions_A": [[0.05, 0.007, 0.654], [1.916, -0.008, 2.107], [1.888, 1.9, 3.512], [-0.02, 1.802, 4.882], [0.045, 0.043, 6.383], [1.9, 0.045, 7.817], [1.932, 1.898, 9.27], [0.033, 1.914, 10.646], [0.05, 3.831, 0.654], [1.901, 3.849, 2.134], [1.944, 5.784, 3.517], [0.136, 5.886, 4.972], [0.032, 3.805, 6.374], [1.972, 3.807, 7.947], [1.82, 5.789, 9.159], [0.018, 5.766, 10.648], [3.795, 0.128, 0.763], [5.775, 0.114, 2.015], [5.782, 1.889, 3.546], [3.849, 1.893, 4.972], [3.797, -0.005, 6.435], [5.783, 0.016, 7.797], [5.751, 1.895, 9.318], [3.808, 1.902, 10.668], [3.801, 3.713, 0.766], [5.793, 3.718, 2.055], [5.74, 5.781, 3.57], [3.709, 5.783, 5.068], [3.79, 3.844, 6.451], [5.7, 3.827, 7.93], [5.865, 5.789, 9.219], [3.828, 5.777, 10.683]]}}, "second_layer": {"material": "Ge", "cell": "four atoms", "unstrained_a_by_Vegards_law_A": 5.65, "mean_strain_in_plane_percent": -3.86, "strain_along_growth_axis_percent": 2.84, "mean_tensile_stress_in_plane_GPa": -6.5, "mean_bond_lengths_A": {"Ge–Ge": 2.408}, "band_gap_eV": {"HSE06": 0.553, "HSE06 with spin–orbit coupling": 0.455}, "HSE06_valleys_above_conduction_edge_eV": {"Δ": [-0.0, -0.0, 0.68], "L": [0.13, 0.13, 0.13, 0.13], "X": [0.23, 0.23, 0.83], "Γ": [0.62]}, "r2SCAN_splitting_of_top_two_valence_bands_eV": 0.162, "structure_before_relaxing": {"cell_A": [[3.841, 0.0, 0.0], [0.0, 3.841, 0.0], [0.0, 0.0, 5.863]], "symbols": ["Ge", "Ge", "Ge", "Ge"], "positions_A": [[0.0, 0.0, 0.733], [1.92, 0.0, 2.199], [1.92, 1.92, 3.664], [0.0, 1.92, 5.13]]}, "structure_after_relaxing": {"cell_A": [[3.841, 0.0, 0.0], [0.0, 3.841, 0.0], [0.0, 0.0, 5.81]], "symbols": ["Ge", "Ge", "Ge", "Ge"], "positions_A": [[0.0, -0.0, 0.726], [1.92, 0.0, 2.179], [1.92, 1.92, 3.632], [-0.0, 1.92, 5.084]]}}, "superlattice_before_relaxing": {"cell_A": [[7.682, 0.0, 0.0], [0.0, 7.682, 0.0], [0.0, 0.0, 34.487]], "symbols": ["Si", "Si", "Ge", "Si", "Si", "Si", "Si", "Si", "Si", "Si", "Si", "Si", "Sn", "Si", "Si", "Si", "Si", "Ge", "Si", "Ge", "Si", "Ge", "Si", "Si", "Si", "Ge", "Sn", "Si", "Ge", "Ge", "Si", "Sn", "Si", "Si", "Ge", "Si", "Si", "Si", "Si", "Si", "Si", "Ge", "Si", "Ge", "Si", "Ge", "Sn", "Si", "Ge", "Ge", "Ge", "Ge", "Ge", "Ge", "Ge", "Ge", "Ge", "Ge", "Ge", "Ge", "Ge", "Ge", "Ge", "Ge", "Ge", "Ge", "Ge", "Ge", "Ge", "Ge", "Ge", "Ge", "Ge", "Ge", "Ge", "Ge", "Ge", "Ge", "Ge", "Ge", "Ge", "Ge", "Ge", "Ge", "Ge", "Ge", "Ge", "Ge", "Ge", "Ge", "Ge", "Ge", "Ge", "Ge", "Ge", "Ge"], "positions_A": [[0.05, 0.007, 0.654], [1.916, 7.674, 2.107], [1.888, 1.9, 3.512], [7.662, 1.802, 4.882], [0.045, 0.043, 6.383], [1.9, 0.045, 7.817], [1.932, 1.898, 9.27], [0.033, 1.914, 10.646], [0.05, 3.831, 0.654], [1.901, 3.849, 2.134], [1.944, 5.784, 3.517], [0.136, 5.886, 4.972], [0.032, 3.805, 6.374], [1.972, 3.807, 7.947], [1.82, 5.789, 9.159], [0.018, 5.766, 10.648], [3.795, 0.128, 0.763], [5.775, 0.114, 2.015], [5.782, 1.889, 3.546], [3.849, 1.893, 4.972], [3.797, 7.677, 6.435], [5.783, 0.016, 7.797], [5.751, 1.895, 9.318], [3.808, 1.902, 10.668], [3.801, 3.713, 0.766], [5.793, 3.718, 2.055], [5.74, 5.781, 3.57], [3.709, 5.783, 5.068], [3.79, 3.844, 6.451], [5.7, 3.827, 7.93], [5.865, 5.789, 9.219], [3.828, 5.777, 10.683], [0.05, 0.007, 12.025], [1.916, 7.674, 13.477], [1.888, 1.9, 14.883], [7.662, 1.802, 16.253], [0.05, 3.831, 12.025], [1.901, 3.849, 13.505], [1.944, 5.784, 14.887], [0.136, 5.886, 16.342], [3.795, 0.128, 12.134], [5.775, 0.114, 13.385], [5.782, 1.889, 14.917], [3.849, 1.893, 16.343], [3.801, 3.713, 12.137], [5.793, 3.718, 13.426], [5.74, 5.781, 14.941], [3.709, 5.783, 16.438], [0.0, 0.0, 17.782], [1.92, 0.0, 19.235], [1.92, 1.92, 20.688], [0.0, 1.92, 22.14], [0.0, 0.0, 23.593], [1.92, 0.0, 25.045], [1.92, 1.92, 26.498], [0.0, 1.92, 27.951], [0.0, 0.0, 29.403], [1.92, 0.0, 30.856], [1.92, 1.92, 32.308], [0.0, 1.92, 33.761], [0.0, 3.841, 17.782], [1.92, 3.841, 19.235], [1.92, 5.762, 20.688], [0.0, 5.762, 22.14], [0.0, 3.841, 23.593], [1.92, 3.841, 25.045], [1.92, 5.762, 26.498], [0.0, 5.762, 27.951], [0.0, 3.841, 29.403], [1.92, 3.841, 30.856], [1.92, 5.762, 32.308], [0.0, 5.762, 33.761], [3.841, 0.0, 17.782], [5.762, 0.0, 19.235], [5.762, 1.92, 20.688], [3.841, 1.92, 22.14], [3.841, 0.0, 23.593], [5.762, 0.0, 25.045], [5.762, 1.92, 26.498], [3.841, 1.92, 27.951], [3.841, 0.0, 29.403], [5.762, 0.0, 30.856], [5.762, 1.92, 32.308], [3.841, 1.92, 33.761], [3.841, 3.841, 17.782], [5.762, 3.841, 19.235], [5.762, 5.762, 20.688], [3.841, 5.762, 22.14], [3.841, 3.841, 23.593], [5.762, 3.841, 25.045], [5.762, 5.762, 26.498], [3.841, 5.762, 27.951], [3.841, 3.841, 29.403], [5.762, 3.841, 30.856], [5.762, 5.762, 32.308], [3.841, 5.762, 33.761]]}, "superlattice_after_relaxing": {"cell_A": [[7.682, 0.0, 0.0], [0.0, 7.682, 0.0], [0.0, 0.0, 34.487]], "symbols": ["Si", "Si", "Ge", "Si", "Si", "Si", "Si", "Si", "Si", "Si", "Si", "Si", "Sn", "Si", "Si", "Si", "Si", "Ge", "Si", "Ge", "Si", "Ge", "Si", "Si", "Si", "Ge", "Sn", "Si", "Ge", "Ge", "Si", "Sn", "Si", "Si", "Ge", "Si", "Si", "Si", "Si", "Si", "Si", "Ge", "Si", "Ge", "Si", "Ge", "Sn", "Si", "Ge", "Ge", "Ge", "Ge", "Ge", "Ge", "Ge", "Ge", "Ge", "Ge", "Ge", "Ge", "Ge", "Ge", "Ge", "Ge", "Ge", "Ge", "Ge", "Ge", "Ge", "Ge", "Ge", "Ge", "Ge", "Ge", "Ge", "Ge", "Ge", "Ge", "Ge", "Ge", "Ge", "Ge", "Ge", "Ge", "Ge", "Ge", "Ge", "Ge", "Ge", "Ge", "Ge", "Ge", "Ge", "Ge", "Ge", "Ge"], "positions_A": [[0.047, 0.006, 0.711], [1.953, 7.646, 2.087], [1.933, 1.893, 3.48], [7.668, 1.797, 4.825], [0.049, 0.059, 6.367], [1.898, 0.05, 7.81], [1.936, 1.89, 9.272], [0.034, 1.911, 10.635], [0.048, 3.831, 0.73], [1.927, 3.876, 2.144], [1.953, 5.79, 3.539], [0.142, 5.889, 4.983], [0.034, 3.786, 6.359], [1.97, 3.802, 7.95], [1.822, 5.795, 9.153], [0.021, 5.773, 10.636], [3.795, 0.009, 0.653], [5.732, 0.093, 1.995], [5.748, 1.881, 3.522], [3.852, 1.892, 4.987], [3.799, 7.678, 6.443], [5.79, 0.022, 7.791], [5.748, 1.889, 9.321], [3.808, 1.885, 10.678], [3.801, 3.828, 0.725], [5.764, 3.736, 2.065], [5.741, 5.787, 3.591], [3.713, 5.784, 5.086], [3.791, 3.844, 6.461], [5.705, 3.824, 7.934], [5.865, 5.797, 9.215], [3.828, 5.798, 10.692], [0.053, 0.01, 12.017], [1.882, 7.679, 13.509], [1.85, 1.929, 14.898], [7.663, 1.929, 16.35], [0.052, 3.833, 11.995], [1.893, 3.843, 13.475], [1.909, 5.754, 14.878], [0.125, 5.756, 16.38], [3.797, 0.133, 12.189], [5.811, 0.122, 13.418], [5.826, 1.93, 14.922], [3.858, 1.925, 16.273], [3.798, 3.711, 12.117], [5.798, 3.718, 13.385], [5.758, 5.752, 14.926], [3.701, 5.758, 16.371], [0.025, 0.008, 17.751], [1.919, 0.029, 19.242], [1.92, 1.919, 20.72], [-0.022, 1.92, 22.133], [-0.006, -0.001, 23.589], [1.921, 0.002, 25.042], [1.921, 1.919, 26.505], [-0.002, 1.916, 27.961], [-0.006, -0.004, 29.422], [1.92, -0.015, 30.867], [1.915, 1.928, 32.278], [0.048, 1.923, 33.794], [0.024, 3.836, 17.764], [1.919, 3.812, 19.249], [1.919, 5.763, 20.667], [0.0, 5.762, 22.128], [-0.006, 3.842, 23.589], [1.92, 3.839, 25.044], [1.922, 5.763, 26.503], [-0.006, 5.765, 27.955], [-0.008, 3.844, 29.407], [1.915, 3.853, 30.849], [1.916, 5.751, 32.334], [0.004, 5.755, 33.813], [3.81, -0.003, 17.75], [5.758, -0.017, 19.185], [5.759, 1.919, 20.637], [3.86, 1.921, 22.135], [3.845, -0.002, 23.587], [5.76, -0.002, 25.047], [5.76, 1.918, 26.503], [3.843, 1.918, 27.964], [3.849, -0.003, 29.424], [5.764, 0.005, 30.898], [5.769, 1.926, 32.366], [3.797, 1.936, 33.768], [3.809, 3.844, 17.758], [5.756, 3.859, 19.192], [5.76, 5.764, 20.67], [3.838, 5.762, 22.127], [3.846, 3.843, 23.588], [5.761, 3.843, 25.05], [5.76, 5.763, 26.501], [3.847, 5.762, 27.96], [3.849, 3.842, 29.417], [5.768, 3.834, 30.884], [5.767, 5.753, 32.343], [3.839, 5.742, 33.795]]}, "run_times": ["r²SCAN+rVV10 relaxation of a strained layer in VASP, 2 runs (4 to 32 atoms): 154 to 1,347 s each on 16 vCPUs (AMD EPYC, Intel Xeon).", "r²SCAN and HSE06 levels of a strained layer in VASP, 2 runs (4 to 32 atoms): 197 to 787 s each on 16 vCPUs (AMD EPYC, Intel Xeon).", "r²SCAN levels of a strained layer, without and with spin–orbit coupling, in VASP, 2 runs (4 to 32 atoms): 65 to 656 s each on 16 vCPUs (AMD EPYC, Intel Xeon).", "r²SCAN relaxation of the superlattice in VASP (96 atoms): 1,053 s on 60 vCPUs (Intel Xeon)."]}